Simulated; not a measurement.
{"formula": "YZn2Ga", "space_group": "Amm2", "property": "plasma frequency and Fermi velocity", "method": {"name": "r²SCAN", "program": "The DFT code and BoltzTraP2 26.3.1", "known_error": "In our tests on 28 metals, its plasma frequencies missed the measured ones by 13% in the median and were mostly too high, most of all in the magnets Fe and FeSn, at 1.7 and 2.6 times the measured."}, "notes": ["BoltzTraP2 interpolated the bands from 630 irreducible k-points. The sums over the Fermi surface are at 300 K, without spin–orbit coupling. The plasma frequency is Drude's, unscreened. All electrons are taken to have one mean free path λ, which isn't calculated. Correlations that make electrons heavier are left out."], "structure": {"cell": {"a": 6.511, "b": 4.394, "c": 10.172}, "sites": [["Y", "2a", 0, 0, 0], ["Y", "2b", 0.5, 0, 0.1916], ["Zn", "2a", 0, 0, 0.2953], ["Zn", "2b", 0.5, 0, 0.8939], ["Zn", "4c", 0.191, 0, 0.7198], ["Ga", "4c", 0.3031, 0, 0.4809]], "relaxed_in": "r²SCAN", "starting_structure": "a calculated one from the Alexandria database"}, "values": {"plasma_frequency_eV": 3.79, "rms_fermi_velocity_1e5_m_per_s": 5.76, "resistivity_times_mean_free_path_1e-16_ohm_m2": 20.9, "lowest_plasma_frequency_eV": 3.26, "highest_plasma_frequency_eV": 4.21, "resistivity_times_mean_free_path_along_best_axis_1e-16_ohm_m2": 16.6, "resistivity_times_mean_free_path_along_worst_axis_1e-16_ohm_m2": 29.0}, "ground_state": {"method": "r²SCAN", "program": "dft", "energy_above_hull_meV_per_atom": 53, "magnetic_order": "none"}, "notes_on_the_results": {"notes": ["The plasma frequency is 4.21 eV along b, 3.85 along c and 3.26 along a, with a root mean square of 3.79. On their own k-mesh, these sums have 0.30 states per eV and atom at the Fermi level.", "The resistivity times λ is 16.6 × 10⁻¹⁶ Ω m² along b, 20.3 along c and 29.0 along a, with a harmonic mean of 20.9."]}, "run_times": {"this_property": ["r²SCAN single point with band energies (8 atoms, 288 k-points, bands at 108 k-points): 27 s on 4 vCPUs (AMD EPYC).", "r²SCAN single point with band energies, 4 runs (8 atoms, 288 k-points): from 12 s (bands at 240 k-points) to 17 s (bands at 630 k-points) on 16 vCPUs (AMD EPYC), summing to 61 s.", "BoltzTraP2, band interpolation and Boltzmann transport, 3 runs (8 atoms, 5 bands): from 7 s (108 irreducible k-points) to 11 s (630 irreducible k-points) on 4 vCPUs (AMD EPYC), summing to 27 s.", "Together these used 20 vCPU-minutes."]}}